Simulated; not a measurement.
{"formula": "Hf6CrBi2", "space_group": "P-62m", "property": "magnetic moments under pressure", "method": {"name": "r²SCAN, from cells of slightly less and more volume with the shape and atoms relaxed, at 0 K", "program": "dft", "known_error": "In our tests of r²SCAN on three strongly magnetic metals, the net moment's fall with pressure was within 12% of the measured one in two of them, but three times too small in YFe₂, and in 29 crystals whose d ln m/d ln V was 1 or more, another meta-GGA found no magnetic order in half, and typically differed by a factor of two in the rest."}, "notes": ["The values leave out spin–orbit coupling.", "The remaining notes are on the crystal's structure and ground state.", "r²SCAN puts the magnetic metals Cr, Fe and Co too low in energy beside many of their compounds, so one that has been made can seem unstable, most of all where that element is among its competing phases.", "r²SCAN can give a metal moments that are too large, or that the real one lacks, and can choose the wrong order."], "caution": "The crystal's structure or ground state is in some doubt; see the notes after the results.", "values": {"log_moment_slope_with_log_volume": 2.03, "hydrostatic_bulk_modulus_GPa": 104}, "structure": {"cell": {"a": 7.784, "c": 3.763}, "sites": [["Hf", "3f", 0.3853, 0, 0], ["Hf", "3g", 0.7621, 0, 0.5], ["Cr", "1a", 0, 0, 0], ["Bi", "2d", "1/3", "2/3", 0.5]], "relaxed_in": "r²SCAN", "starting_structure": "a calculated one from the Open Quantum Materials Database"}, "ground_state": {"method": "r²SCAN", "program": "dft", "energy_above_hull_meV_per_atom": 64, "magnetic_order": "ferromagnetic", "kind_of_order_is_decided_in_this_method": false}, "notes_on_the_results": {"notes": ["With 2% less and more volume (steps of 0.02 in ln V), and the shape and atoms relaxed, in the same magnetic order, the pressure changes by +2.19 and −1.96 GPa, which is a bulk modulus of 104 GPa. Each 1% of volume changes a by 0.23% and c by 0.53%.", "The integral of the spin density's size, which is 0.43 μB per atom, changes by −3.93% when squeezed and by +4.20% when stretched, so d ln m/d ln V is 2.03. The net moment changes by −0.056 and +0.080 μB per formula unit.", "The remaining notes are on the crystal's structure and ground state.", "The magnetic order is undecided, since the lowest states are too close to rank with confidence."]}, "run_times": {"this_property": ["r²SCAN relaxation in a fixed cell, 7 runs (9 atoms, 637 k-points, spin-polarised): from 56 s (1 step) to 1.7 min (4 steps) on 16 vCPUs (Intel Xeon), summing to 9.2 min."]}}